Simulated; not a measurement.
{"formula": "Sc2AgAu2", "space_group": "P4/mbm", "property": "orbital make-up of the electronic states", "method": {"name": "r²SCAN, with Löwdin's projections of the states", "program": "our DFT code", "known_error": "In our tests on 61 crystals, our DFT code and VASP agreed within 0.05 eV on a centre and 1 point on a share nine times in ten, but another choice of orbitals often changes a share by 10 to 60% of itself, and typically moves a centre by 0.1 eV, or by 0.3 for an early metal's d and 0.7 for a metal's p."}, "notes": ["Our DFT code projects the states on free atoms' orbitals, made orthogonal by Löwdin's method, and our own script averages over energy, so counts and shares are approximate.", "A shell's centre is the mean energy of the middle 80% of its filled states, over all its element's atoms, and its marks are the means around their 10% and 90% points. Its count includes its share of the bonds, so a formally empty shell has one too.", "Energies are from the Fermi level, and states are counted down to −12 eV, or −17 for Sc 3d. A shell may have gaps between its marks, so its centre is a mean and needn't be a level. Weight in a distant band can pull a mark far out, and the centre too.", "Densities of states are of both spins, and are converged to about 5%, except beside narrow peaks and in dips. Those at the Fermi level are averaged over about 0.1 eV, so beside a steep edge they take in its tail.", "The rest of the states lies in shells that aren't named, such as most elements' outer s, or in no orbital, as between the atoms. Most metals' empty p shells aren't projected on, so their neighbours' counts and shares take in part of that weight.", "The d shell of Sc is wide enough to take in part of the neighbours' states, so its weight in the filled states and at the Fermi level can be too high.", "These states are calculated without spin–orbit coupling, which would split Au 5d."], "structure": {"cell": {"a": 7.608, "c": 3.405}, "sites": [["Sc", "4g", 0.1648, 0.6648, 0], ["Ag", "2b", 0, 0, 0.5], ["Au", "4h", 0.3661, 0.8661, 0.5]], "relaxed_in": "r²SCAN", "starting_structure": "a calculated one from the Alexandria database"}, "values": {"filled_shells": {"Sc 3d": {"electrons_per_atom": 1.9, "centre_eV": -2.32, "lower_mark_eV": -6.0, "upper_mark_eV": -0.2}, "Ag 4d": {"electrons_per_atom": 9.8, "centre_eV": -4.6, "lower_mark_eV": -5.8, "upper_mark_eV": -3.8}, "Au 5d": {"electrons_per_atom": 9.6, "centre_eV": -5.35, "lower_mark_eV": -6.3, "upper_mark_eV": -4.1}}, "states_at_the_fermi_level_per_eV_per_atom": 0.57, "mean_states_per_eV_per_atom_in_ranges_from_the_fermi_level": {"−1.5 to 0 eV": 0.46, "−0.3 to 0 eV": 0.65, "0 to 0.3 eV": 0.62, "0 to 1.5 eV": 0.76}, "shares_at_the_fermi_level_percent": {"Sc 3d": 60, "Au 5d": 4, "Ag 4d": 1, "the rest": 35}, "states_at_the_fermi_level_per_eV_per_atom_of_its_element": {"Sc 3d": 0.85, "Ag 4d": 0.04, "Au 5d": 0.056}}, "ground_state": {"method": "r²SCAN", "program": "our DFT code", "energy_above_hull_meV_per_atom": 47, "magnetic_order": "none"}, "notes_on_the_results": {"notes": ["Within 1.5 eV of the Fermi level the density of states, per eV and atom and averaged over about 0.1 eV, is highest (1.43) at +1.25 eV. It stays above half of that from +0.98 to +1.43 eV. Within 1.5 eV of the Fermi level it is lowest (0.27) at −1.30 eV."]}, "run_times": {"this_property": ["Our DFT code, r²SCAN single point with density of states (10 atoms, 250 k-points, 1,539-point k-mesh for the density of states): 18 s on 16 vCPUs (AMD EPYC)."]}}